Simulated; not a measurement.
{"property": "capture of carriers at a defect's level", "host": "monoclinic HfO₂", "formula": "HfO2", "space_group": "P2_1/c", "defect": "S on a site of O next to Sn on a site of Hf", "symbol": "S_O–Sn_Hf", "level": "(+2/+1)", "lies_on": "site 2 of O's 2 kinds (3 Hf at a mean 2.08 Å in the crystal)", "method": "Every value is calculated by DFT, and not measured, in our plane-wave PAW DFT code. Each is under its method's name: the screened hybrid HSE06; DD-r²SCAN, which is r²SCAN with a share of 1/ε∞ = 0.22 of unscreened exact exchange; the middle-range hybrid HISS; or plain r²SCAN, whose gap is too narrow. The cell has 144 sites, on r²SCAN's lattice, with one mean-value k-point and smooth cutoffs centred on 510 eV (HSE06 and HISS) and 540 eV (DD-r²SCAN and r²SCAN). Each charge's start came from a search of many sites, shapes and spins in r²SCAN and HSE06, on an earlier build. HSE06 relaxed those starts. To find two states that a downhill path joins, one charge's structure is then given the other charge and relaxed. Each method relaxed both states at those spins, and followed each along the line through the minima, with closed shells kept unpolarised. Lower electronic states were searched for at both minima's structures, and not at the other points. The points take a looser SCF tolerance than the default, which moved a test's energy by under 0.2 meV. Where the carrier leaves its orbital on the defect, the difference of the two curves is extended as a straight line. Levels have Kumagai and Oba's correction (Phys. Rev. B 89, 195205), and count from that method's own band edges. The ions beyond the cell are added, as a second vibration that a point charge displaces, to the relaxation energies, Huang–Rhys factors, light, barriers and cross-sections. Cross-sections follow Alkauskas, Yan and Van de Walle (Phys. Rev. B 90, 075202), on each method's anharmonic curves. All take HSE06's electron–phonon coupling with the bands within 26 meV of the edge, uncorrected for the cell's charge, and a point charge's Sommerfeld factor at HSE06's harmonic mean mass. That analysis is by our own code. There is no spin–orbit coupling, dispersion term, vibrational entropy or narrowing of the gap by vibrations.", "lab_check": {"result": "This kind missed most of the marks that were set before it was compared with measurements. Only its levels passed. The figures are HSE06's, mostly for Si, Ge and GaN, and no gate oxide or silicon nitride was checked.", "levels": "Passed in HSE06 and DD-r²SCAN, and missed in the other two. 55 of 57 were found, and missed by 0.13 eV on average (10% of the gap), and by up to 0.67. DD-r²SCAN's missed by 0.13, HISS's by 0.18 and r²SCAN's by 0.28. Differences within a host missed by 0.14 eV, which is 90% of their mean size, though those over 0.2 eV had the right sign in 93% of pairs. The only three in oxides (Ga₂O₃ and ZnO) were all about 0.4 eV too shallow (34 to 71% of their depth). HSE06's gaps of GaN and AlN are 8% too narrow, and the other hybrids' 5 to 16% too wide. Oxides' gaps may be further off.", "relaxation_energies": "Missed. 20 were too large by 0.17 eV on average (53% of the measured mean), as an offset and not a factor, and the other hybrids' were larger still. In GaN about 0.07 eV of that comes from how the measured ones are defined. Changes within a host were good to 28%, and those over 0.1 eV had the right sign in 96% of pairs. Ten phonon energies were 37% too low, largely as they leave out the ions beyond the cell.", "light": "Missed. All 16 energies were too low, by 0.45 eV on average (17%; DD-r²SCAN's missed by 12% and HISS's by 11%) and by up to 1.3 in ZnO, though changes over 0.2 eV within a host all had the right sign. Ten widths in GaN were within 11% on average, but their order was unreliable.", "cross_sections": "Missed badly. 30 of 44 got a value. The 16 that release under three times their relaxation energy were off by a median factor of 10, and by up to 10⁵. The other 14 were off by a median factor of about 6,000, and by up to 10¹⁰ or more, nearly all too low, as were all 7 at attractive centres.", "barriers": "Missed. The cross-sections' own had a value for only 11, which missed by 0.02 eV on average, or as much as their size. Of the 16 classical barriers on the curves, 8 were under 0.1 eV, and the rest were 0.12 to 2.3 eV. So a high barrier or a small cross-section here doesn't show that the real capture is slow."}, "known_error": "A random sample, of 69 levels of 25 defects, was repeated in HSE06 in a cell about twice as large, at one k-point. In gaps over 2 eV the levels moved by 0.3% of the gap on average, the relaxation energies by 1.5% of their mean and the barriers by 5% of theirs. In narrower gaps those were 1.3%, 7% and 27%, the last mostly in a few cases. Cross-sections typically moved under twofold, but at worst by over 10⁵ (in Ge). By the later, fuller set of those repeats, about one in nine distances between the minima, and one in seven Huang–Rhys factors, moved by 10% or more. Searching 26 crossings in all coordinates changed their barriers by about 20% of their mean, and lowered 5 by over 0.1 eV. In a small cell, VASP's HSE06 repeated 172 sums of the two relaxation energies to 0.3% of their mean in the wider gaps, and to 0.5% in the narrower. In one more it ended in another electronic state, and was 55% higher. A barrier that rests on an extended curve is rough. Searching 61 defects again, with three times the random moves, found a lower state at 7 of their 183 stable charges (4%).", "definitions": "Q is the mass-weighted distance along the straight line from the higher charge's minimum (x = 0) to the lower's (x = 1). A charge's relaxation energy is its energy at the other's structure above its own minimum. Its phonon energy is from the cell's curvature along Q about that minimum, and its Huang–Rhys factor counts the phonons in its relaxation. A barrier on the curves is the least classical energy at which the two states meet, with the carrier at its band's edge. Tunnelling or a crossing off the line can make a real activation energy far lower, and a repulsive centre's field adds to it. Marcus's is (released − λ)²/4λ, for the mean relaxation energy λ, where the two are within twofold. A capture is inverted if it releases more than the final charge's relaxation energy. Light's energies are vertical ones, between the level and that band's edge. They're given where they lie in the gap and both charges keep the carrier on the defect, and don't show that it glows. A width is at half height, for a Gaussian. It takes one vibration along the line for all those in the cell, and so is narrower than they would give wherever soft and stiff ones both take part. A cross-section is for direct capture by many phonons alone, into one final structure, and is the coefficient over √(3kT/m), with the density-of-states mass. It leaves out capture through excited or hydrogen-like states, other vibrations, Auger capture and light, so a real one can be far larger. The carrier is taken to be in its band, though many oxides trap holes by themselves. A host's atom between the sites, with an empty site beside it, has sometimes just swung aside by about 1 Å, with its bonds whole. A small v is a vacancy.", "notes_with_values_in_HSE06_unless_they_name_another_method": ["In this host HSE06 traps a hole with no defect, about 0.11 eV from its band's edge. So a defect binds one only by as much as its level is deeper than that.", "Some of these results are doubtful; see the notes after them."], "band_gap_eV": {"HSE06": 5.72, "DD-r²SCAN": 6.58, "HISS": 6.58, "r²SCAN": 4.59}, "level_above_valence_band_eV": {"HSE06": 2.27, "DD-r²SCAN": 2.6, "HISS": 2.88, "r²SCAN": 1.32}, "distance_between_the_minima_u½Å": {"HSE06": 4.88, "DD-r²SCAN": 5.04, "HISS": 5.1, "r²SCAN": 5.08}, "longest_move_of_an_atom_Å": {"HSE06": 0.48, "DD-r²SCAN": 0.49, "HISS": 0.49, "r²SCAN": 0.5}, "part_of_each_relaxation_energy_from_ions_beyond_the_cell_eV": 0.28, "states": [{"charge": 2, "net_spin_μB": 0, "structure_in_HSE06": "One Sn lies 0.31 Å from a 7-fold site of Hf, with 6 O at 1.98 to 2.50 Å and 1 S at 2.39 Å. One S lies between the sites, with 1 O at 1.67 Å, 1 Sn at 2.39 Å and 2 Hf at 2.55 to 2.64 Å. A 3-fold site of O is empty, 2.31 Å from the Sn and 1.27 Å from the S. Those two atoms are 2.39 Å apart.", "relaxation_is_a_rough_one_from_an_extended_curve_in": "r²SCAN", "relaxation_energy_eV": {"HSE06": 2.43, "DD-r²SCAN": 2.52, "HISS": 2.82, "r²SCAN": 2.02}, "phonon_energy_meV": {"HSE06": 46, "DD-r²SCAN": 46, "HISS": 47, "r²SCAN": 44}, "Huang_Rhys_factor": {"HSE06": 50.0, "DD-r²SCAN": 52.0, "HISS": 57.0, "r²SCAN": 43.0}}, {"charge": 1, "net_spin_μB": 1, "structure_in_HSE06": "One Sn lies 0.34 Å from a 7-fold site of Hf, with 6 O at 2.01 to 2.58 Å and 1 S at 2.33 Å. One S lies 0.88 Å from a 3-fold site of O, with 1 Sn at 2.33 Å, 8 O at 2.37 to 2.98 Å and 3 Hf at 2.48 to 2.88 Å. Those two atoms are 2.33 Å apart. Only an atom's twelve nearest neighbours are counted, and others may be as near as the last.", "relaxation_energy_eV": {"HSE06": 2.02, "DD-r²SCAN": 2.17, "HISS": 2.19, "r²SCAN": 2.04}, "phonon_energy_meV": {"HSE06": 25, "DD-r²SCAN": 25, "HISS": 25, "r²SCAN": 22}, "Huang_Rhys_factor": {"HSE06": 74.0, "DD-r²SCAN": 80.0, "HISS": 80.0, "r²SCAN": 82.0}}], "electron_capture": {"reaction": "S_O–Sn_Hf(+2) + e⁻ → S_O–Sn_Hf(+1)", "centre": "attractive", "energy_released_eV": {"HSE06": 3.45, "DD-r²SCAN": 3.98, "HISS": 3.7, "r²SCAN": 3.26}, "Marcus's_barrier_eV": {"HSE06": 0.17, "DD-r²SCAN": 0.28, "HISS": 0.14, "r²SCAN": 0.19}, "emitted_light_eV": {"HSE06": 1.43, "DD-r²SCAN": 1.81, "HISS": 1.51, "r²SCAN": 1.23}, "its_width_at_0_K_eV": {"HSE06": 0.47, "DD-r²SCAN": 0.49, "HISS": 0.49, "r²SCAN": 0.48}, "absorbed_light_that_frees_the_carrier_eV": {"DD-r²SCAN": 6.5, "HISS": 6.52}, "doubts_on_the_cross_section": "An attractive centre often captures much faster through its hydrogen-like states.", "direct_multiphonon_cross_section_at_300_K_cm²": {"HSE06": 2.8e-20, "DD-r²SCAN": 3.6e-23, "HISS": 1.1e-20, "r²SCAN": 1.2e-18}, "its_range_among_the_hybrids_in_decades": 2.9, "in_HSE06": {"coupling_eV_per_u½Å": 0.01, "coupling_taken_at": "S_O–Sn_Hf(+1)", "Sommerfeld_factor_at_300_K": 21.0, "coefficient_at_300_K_cm³_per_s": 2.6e-13, "cross_section_cm²": {"150 K": 2.3e-20, "450 K": 7e-20}, "its_activation_energy_near_300_K_eV": 0.04}}, "hole_capture": {"reaction": "S_O–Sn_Hf(+1) + h⁺ → S_O–Sn_Hf(+2)", "centre": "repulsive", "energy_released_eV": {"HSE06": 2.27, "DD-r²SCAN": 2.6, "HISS": 2.88, "r²SCAN": 1.32}, "barrier_on_the_curves_eV": {"HSE06": 0.01, "DD-r²SCAN": 0.0, "HISS": 0.0}, "Marcus's_barrier_eV": {"HSE06": 0.0, "DD-r²SCAN": 0.01, "HISS": 0.01, "r²SCAN": 0.06}, "emitted_light_eV": {"DD-r²SCAN": 0.08, "HISS": 0.06}, "absorbed_light_that_frees_the_carrier_eV": {"HSE06": 4.29, "DD-r²SCAN": 4.77, "HISS": 5.07, "r²SCAN": 3.36}, "doubts_on_the_cross_section": "The coupling along the line is very weak, as it is where symmetry forbids it, so other vibrations, or a band just past the edge, may carry the capture.", "direct_multiphonon_cross_section_at_300_K_cm²": {"HSE06": 2.1e-19, "DD-r²SCAN": 2.8e-19, "HISS": 2.6e-19, "r²SCAN": 5e-21}, "its_range_among_the_hybrids_in_decades": 0.1, "in_HSE06": {"coupling_eV_per_u½Å": 0.0014, "coupling_taken_at": "S_O–Sn_Hf(+2)", "Sommerfeld_factor_at_300_K": 0.0014, "coefficient_at_300_K_cm³_per_s": 1.4e-12, "cross_section_cm²": {"150 K": 3.4e-20, "450 K": 4.4e-19}, "its_activation_energy_near_300_K_eV": 0.05}}, "agreement_between_methods": {"the_level_lies": {"in the gap's lower half": "HSE06, DD-r²SCAN, HISS and r²SCAN"}, "the_lower_barrier_on_the_curves_is": {"the hole's": "HSE06, DD-r²SCAN, HISS and r²SCAN"}, "the_electron's_capture_is": {"inverted": "HSE06, DD-r²SCAN, HISS and r²SCAN"}, "the_hole's_capture_is": {"not inverted": "HSE06 and r²SCAN", "inverted": "DD-r²SCAN and HISS"}, "range_of_λ_among_the_hybrids_as_percent_of_its_mean": 12}, "atoms_in_HSE06": {"orbital_that_takes_the_carrier": "By Löwdin's projections at x = 0.4 and one k-point, which can make like atoms differ, it has 41% on S1 (mostly p), 27% on O1 (mostly p) and 6% on Hf1 (mostly d), and 1% on the half of the atoms that is furthest from the defect.", "bonds_and_near_distances_that_change_most_Å_from_+2_to_+1": ["O1–S1 1.672 → 2.367", "Hf1–S1 3.335 → 2.826", "O5–Sn1 2.191 → 2.579", "Hf4–S1 3.256 → 3.567", "O1–Sn1 2.504 → 2.222", "Hf3–S1 2.638 → 2.879"], "columns": "atom | place at x = 0, in Å from the defect's middle | move to x = 1, in Å | moments at x = 0 and 1, in μB | Bader charges likewise", "nearest_atoms": ["Sn1 | -0.82 -1.27 0.02 | 0.07 -0.05 0.19 | 0.00 0.02 | 2.48 2.47", "S1 | 0.30 0.76 0.60 | -0.10 0.05 -0.47 | 0.00 0.42 | -0.01 -0.71", "O1 | 0.30 -0.18 1.98 | -0.24 -0.30 0.13 | 0.00 0.34 | -1.25 -1.17", "O2 | -1.38 -2.56 -1.37 | 0.02 0.08 0.07 | 0.00 0.00 | -1.37 -1.37", "O3 | -1.74 -2.59 1.28 | -0.05 -0.06 0.04 | 0.00 0.00 | -1.38 -1.39", "O4 | 1.03 -2.06 0.38 | 0.04 -0.08 0.03 | 0.00 0.00 | -1.34 -1.35", "O5 | -1.65 0.00 -1.56 | -0.15 0.10 -0.11 | 0.00 0.01 | -1.40 -1.39", "O6 | -2.24 0.02 1.10 | -0.05 -0.01 -0.03 | 0.00 0.00 | -1.38 -1.39", "Hf1 | -0.28 1.21 -2.65 | 0.00 -0.01 0.03 | 0.00 0.05 | 2.75 2.73", "Hf2 | 2.50 1.67 -0.31 | -0.02 0.01 -0.02 | 0.00 0.01 | 2.69 2.69", "O7 | 1.48 2.12 -2.11 | 0.03 0.05 -0.06 | 0.00 0.03 | -1.37 -1.37", "O8 | 1.20 3.21 0.30 | 0.00 0.01 0.00 | 0.00 0.00 | -1.34 -1.34", "Hf3 | -1.17 1.24 2.74 | 0.06 -0.07 -0.07 | 0.00 0.00 | 2.75 2.77", "O9 | 0.92 -0.35 -3.16 | 0.00 0.01 -0.01 | 0.00 0.00 | -1.37 -1.37", "Hf4 | 1.93 -1.51 2.28 | -0.05 0.03 0.01 | 0.00 0.01 | 2.76 2.77"]}, "curves_in_HSE06": {"columns": "x | Q in u½Å | the cell's energy in eV above its own minimum, of S_O–Sn_Hf(+2) | of S_O–Sn_Hf(+1). Brackets mark a point that the curve leaves out, as one charge's electrons are changing their state there or before it, and a dash one that wasn't obtained.", "points": ["-0.49 | -2.41 | 2.667 | 5.248", "-0.39 | -1.91 | 1.453 | 3.918", "-0.28 | -1.37 | 0.637 | 2.955", "-0.18 | -0.90 | 0.242 | 2.407", "0.00 | 0.00 | 0.000 | 1.735", "0.20 | 0.98 | 0.186 | 1.171", "0.40 | 1.95 | 0.607 | 0.669", "0.60 | 2.93 | 1.122 | 0.292", "0.80 | 3.91 | 1.650 | 0.071", "1.00 | 4.88 | 2.144 | 0.000", "1.28 | 6.24 | 2.748 | 0.130", "1.60 | 7.82 | (3.352) | 0.590", "1.94 | 9.46 | – | 1.409", "2.24 | 10.94 | – | 2.838"]}, "host_crystal": {"primitive_cell_Å": ["5.1136 0.0000 -0.0068", "0.0000 5.1816 0.0000", "-0.8647 0.0000 5.2237"], "supercell_matrix": [[-1, 2, -1], [1, 2, 1], [2, -1, -1]], "nearest_image_Å": 12.4, "means_over_directions_in_r²SCAN": {"optical_permittivity": 4.55, "static_permittivity": 17.6, "mean_longitudinal_optical_phonon_meV": 83}, "masses_of_one_band_and_valley_in_HSE06": {"electron": {"density_of_states": 1.6, "harmonic_mean": 1.3}, "hole": {"density_of_states": 3.1, "harmonic_mean": 2.7}}}, "notes_on_the_results": {"notes_with_values_in_HSE06_unless_they_name_another_method": ["This S_O–Sn_Hf(+2) lies 0.13 eV above the lowest that was found at that charge, and so is metastable. The level between the two charges' lowest states is at 2.40 eV from the valence band's edge.", "In S_O–Sn_Hf(+2), S has left its site.", "At the other charge's structure S_O–Sn_Hf(+2) has a lower electronic state than the one whose values are given: by 0.14 eV in DD-r²SCAN (net spin 0 μB) and 0.15 eV in HISS (net spin 0 μB).", "S_O–Sn_Hf(+1) is never the lowest charge (a negative U), by at least 0.59 eV: +2 and 0 are equal at 1.81 eV from the valence band's edge.", "In HSE06, DD-r²SCAN and HISS the carrier moves to other atoms on the way to the conduction band, and the curves follow it. Its first orbital might give a lower barrier."]}, "run_times": ["HSE06 relaxation and search for lower electronic states in our DFT code, 4 runs (144 atoms): 29 to 42 s each on one H100.", "HSE06 in our DFT code: both charges' relaxations, the points of both curves, and the searches for lower electronic states (144 atoms): 298 s on one H100.", "HSE06 relaxation of the perfect supercell, and band edges in the primitive cell, in our DFT code (144 atoms): 19 s on one H200.", "HSE06 electron–phonon couplings with the band edges in our DFT code (144 atoms): 166 s on one H100.", "DD-r²SCAN in our DFT code: both charges' relaxations, the points of both curves, and the searches for lower electronic states (144 atoms): 356 s on one H100.", "DD-r²SCAN relaxation of the perfect supercell, and band edges in the primitive cell, in our DFT code (144 atoms): 17 s on one H200.", "HISS in our DFT code: both charges' relaxations, the points of both curves, and the searches for lower electronic states (144 atoms): 380 s on one H100.", "HISS relaxation of the perfect supercell, and band edges in the primitive cell, in our DFT code (144 atoms): 49 s on one H200.", "r²SCAN in our DFT code: both charges' relaxations, the points of both curves, and the searches for lower electronic states (144 atoms): 3,154 s on 32 vCPUs (Intel Xeon Platinum 8259CL).", "r²SCAN relaxation of the perfect supercell, and band edges in the primitive cell, in our DFT code (144 atoms): 20 s on 32 vCPUs (AMD EPYC)."]}